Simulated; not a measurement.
{"formula": "Ca2FeGe2", "space_group": "C2/m", "property": "relaxed structure and formation energy", "method": {"name": "r²SCAN", "program": "dft", "known_error": "On magnetic metals in our tests, it missed measured formation enthalpies by 0.08 eV per atom and volumes by 2% on average. Its competing phases and elements may have used any of our builds. Put on one zero, their energies agreed within 0.13 meV per atom in nine of ten, but about one magnetic run in fifty ended in another state."}, "notes": ["A learned potential took the relaxation's first steps, and DFT finished it. No distortion of lower symmetry was looked for, except any that an order of spins or orbitals brings, so the crystal may be unstable against one.", "The hull is built from a list of measured and predicted phases of these elements, in the same method. Most of those were relaxed by a learned potential and then loosely by DFT, which in a few left the potential's cell as it was.", "In our tests the cohesive energies of 22 transition metals missed by 0.4 eV per atom on average, and a compound carries its elements' errors in proportion.", "A label such as Ca1 counts that element's sites, in the structure's order.", "The formation energy is relative to fcc Ca, ferromagnetic bcc Fe and diamond Ge.", "Our list of phases has no other structure of this formula, so none was compared.", "r²SCAN puts the magnetic metals Cr, Fe and Co too low in energy beside many of their compounds, so one that has been made can seem unstable, most of all where that element is among its competing phases. In our tests, the formation energies of CoSb, Co₂P, Zr₂Co, HfCo₂, FeGe, FeSi and Cr₃Si lay about 0.1 to 0.2 eV per atom above measured ones, but those of Pt's alloys with Cr or Fe (CrPt₃, FePt, FePt₃ and Fe₃Pt) lay about as far below.", "r²SCAN can give a metal moments that are too large, or that the real one lacks, and can choose the wrong order."], "caution": "Some of these results are doubtful; see the notes after them.", "structure": {"cell": {"a": 10.876, "b": 4.371, "c": 10.428, "beta": 119.33}, "sites": [["Ca", "4i", 0.0028, 0, 0.1715], ["Ca", "4i", 0.1834, 0, 0.6039], ["Fe", "4i", 0.2792, 0, 0.133], ["Ge", "4i", 0.3453, 0, 0.9315], ["Ge", "4i", 0.5079, 0, 0.3774]], "relaxed_in": "r²SCAN", "before_relaxation": {"source": "a calculated one from the Alexandria database", "space_group": "C2/m", "cell": {"a": 11.011, "b": 4.322, "c": 10.405, "beta": 120.07}, "sites": [["Ca", "4i", 0.0069, 0, 0.1719], ["Ca", "4i", 0.1834, 0, 0.6034], ["Fe", "4i", 0.2763, 0, 0.1206], ["Ge", "4i", 0.3395, 0, 0.9313], ["Ge", "4i", 0.4992, 0, 0.3693]]}}, "values": {"formation_energy_eV_per_atom": -0.503, "energy_above_hull_meV_per_atom": 102, "cohesive_energy_eV_per_atom": 3.82, "band_gap_eV": 0.0, "states_at_fermi_level_per_eV_per_atom": 0.16, "unenhanced_sommerfeld_coefficient_mJ_per_K2_per_mol_of_atoms": 0.37, "density_g_per_cm3": 4.32, "volume_Å3_per_atom": 21.61, "magnetic_order": "antiferromagnetic", "kind_of_order_is_decided_in_this_method": true, "net_moment_μB_per_formula_unit": 0.0, "dimensions_of_bonding": 3, "is_polar": false, "nearest_neighbours_Å": {"Fe–Ge": 2.48, "Ca–Ge": 2.98}, "neighbours": {"Ca1": "7 Ge at 3.04 to 3.39 Å, 4 Fe (3 at 3.15 and 1 at 3.22 Å) and 4 Ca (1 at 3.55, 2 at 3.75 and 1 at 3.77 Å)", "Ca2": "6 Ge at 2.98 to 3.27 Å, 2 Fe at 3.37 Å and 7 Ca at 3.48 to 3.94 Å", "Fe": "4 Ge (2 at 2.48, 1 at 2.53 and 1 at 2.54 Å), 6 Ca (3 at 3.15, 1 at 3.22 and 2 at 3.37 Å) and 2 Fe at 3.34 Å", "Ge1": "3 Fe (2 at 2.48 and 1 at 2.53 Å), 1 Ge at 2.94 Å and 6 Ca at 2.98 to 3.39 Å", "Ge2": "1 Fe at 2.54 Å, 1 Ge at 2.65 Å (Fe–Ge–Ge 118°) and 7 Ca at 3.04 to 3.27 Å"}, "lowest_mixture_of_other_formulas": [{"formula": "CaGe", "space_group": "Cmcm", "share_of_atoms": 0.8, "formation_energy_eV_per_atom": -0.757, "structure_is_from": "the Materials Project"}, {"formula": "Fe", "share_of_atoms": 0.2}], "energy_above_that_mixture_meV_per_atom": 102}, "notes_on_the_results": {"notes": ["The states at the Fermi level are averaged over about 0.1 eV. Its bands overlap so little that this average may be what gives it most of them, so they and the Sommerfeld coefficient are only rough.", "In its magnetic order, a distortion strains the crystal by up to 0.4% and shifts atoms by up to 0.03 Å, which is averaged out in the structure that is given.", "It has no gap, as the valence and conduction bands overlap, by at least 0.10 eV."]}, "run_times": {"relaxation_and_ground_state": ["The learned potential PET-OMat, first guess at the structure, which DFT may not use (10 atoms): 13 s on 4 vCPUs (AMD EPYC).", "r²SCAN single point, 2 runs (10 atoms): 12 s (240 k-points, light settings) and 23 s (48 k-points, spin-polarised) on 4 vCPUs (Intel Xeon).", "r²SCAN single point, 20 runs (spin-polarised): from 9 s (10 atoms, 240 k-points, light settings) to 3.8 min (20 atoms, 240 k-points) on 16 vCPUs, summing to 16 min.", "r²SCAN relaxation, 3 runs (spin-polarised): from 19 s (10 atoms, 200 k-points, 6 steps) to 2.4 min (20 atoms, 96 k-points, 5 steps) on 16 vCPUs, summing to 3.4 min.", "r²SCAN single point with band energies, 3 runs (20 atoms, 240 k-points, spin-polarised): from 98 s (bands at 30 k-points) to 3.8 min (bands at 298 k-points) on 16 vCPUs (Intel Xeon), summing to 7.3 min.", "Together these used 7.1 vCPU-hours."]}}